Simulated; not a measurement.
{"formula": "GeI2", "space_group": "R-3m", "property": "one free layer's structure and bands, and the energy to peel it off the crystal", "method": {"name": "r²SCAN+rVV10, with HSE06 for the gap that is marked so", "program": "dft", "known_error": "In our tests its exfoliation energies lay within the wide scatter of measurements for three crystals and 35% under the one measurement for a fourth, the gaps of 11 monolayers were on average a fifth narrower than tunnelling spectra give on a substrate (which itself narrows them), and the ionisation energies of three dichalcogenides were within 0.15 eV of the usual values on a substrate, so that with the narrow gaps their affinities came out 0.4 to 0.6 eV too large, while wide-gap BN's ionisation energy was 1.5 eV too small. Those tests were all without HSE06."}, "notes": ["The layer's other figures leave out spin–orbit coupling.", "The shortest contact between the crystal's layers is I–I.", "The layer was relaxed with about 14 Å of vacuum between its images, keeping its symmetry, and wasn't tested for distortions or unstable vibrations. Its cell is converged to about 0.3% by its stress, with any steps made between relaxations in fixed cells.", "The space group and the ground state are the bulk crystal's, as are the sizes of the errors in the later notes, though their warnings about the method hold for the layer too.", "The remaining notes are on the crystal's structure and ground state.", "The gap of a halide in r²SCAN+rVV10 is typically 25 to 35% too narrow, by our tests.", "With spin–orbit coupling a gap in r²SCAN+rVV10 is usually too narrow, so it needn't be nearer the real one than the gap without."], "caution": "Some of these results are doubtful; see the notes after them.", "values": {"exfoliation_energy_meV_per_Å2": 13.3, "exfoliation_energy_meV_per_atom": 68, "exfoliation_energy_from_a_better_stacking_meV_per_Å2": 13.6, "layer_band_gap_eV": 2.42, "layer_gap_is_direct": false, "layer_least_direct_gap_eV": 2.76, "layer_valence_top_at": "a point 0.3 of the way from Γ to K", "layer_conduction_bottom_at": "Γ", "layer_band_gap_hse06_eV": 2.8, "layer_band_gap_with_spin_orbit_eV": 2.29, "layer_ionisation_energy_eV": 6.01, "layer_electron_affinity_eV": 3.59, "layer_magnetic_order": "none", "layer_thickness_between_outermost_nuclei_Å": 3.5, "layer_strain_when_freed_percent": 0.0, "layer_spacing_in_the_crystal_Å": 6.95, "shortest_contact_between_layers_Å": 4.22}, "structure": {"free_layer": {"layer_group_in_its_standard_setting": "p-3m1", "cell": {"a": 4.22, "b": 4.22, "gamma": 120.0}, "columns": ["element", "x", "y", "height_Å"], "atoms": [["Ge", 0.0, 0.0, 0.0], ["I", 0.3333, 0.6667, -1.75], ["I", 0.6667, 0.3333, 1.75]], "relaxed_in": "r²SCAN+rVV10"}, "bulk_crystal": {"cell": {"a": 4.22, "c": 20.839}, "sites": [["Ge", "3a", 0, 0, 0], ["I", "6c", 0, 0, 0.2494]], "relaxed_in": "r²SCAN+rVV10", "starting_structure": "a calculated one from the Materials Project"}}, "ground_state": {"method": "r²SCAN+rVV10", "program": "dft", "energy_above_hull_meV_per_atom": 0, "magnetic_order": "none"}, "notes_on_the_results": {"notes": ["By an estimate from runs of rigid layers, the crystal would gain 0.3 meV/Å² by sliding its layers to another stacking.", "Where the edges lie is less sure than the gap, since other valleys may come close.", "In HSE06, by the DFT code, at the same positions and without spin–orbit coupling, the layer's gap is 2.80 eV, indirect by 0.40 eV. The crystal's gap in HSE06 is 2.59 eV.", "In the DFT code's r²SCAN+rVV10, the layer's gap is 2.29 eV with spin–orbit coupling and 2.42 eV without.", "The remaining notes are on the crystal's structure and ground state.", "The crystal's relaxation began in space group P-3m1 with 9 atoms in the primitive cell, and ended within 0.03 Å of the higher symmetry of space group R-3m."]}, "run_times": {"this_property": ["r²SCAN+rVV10 single point, 7 runs (3 atoms): from 5 s to 9 s (both of those: 144 k-points) on 4 vCPUs (AMD EPYC), summing to 45 s.", "r²SCAN+rVV10 relaxation in a fixed cell, 2 runs (3 atoms, 36 k-points, cell with vacuum): 8 s (2 steps) and 8 s (3 steps) on 4 vCPUs (AMD EPYC).", "r²SCAN+rVV10 single point with band energies, 6 runs (3 atoms, 36 k-points, cell with vacuum): from 5 s (bands at 19 k-points) to 13 s (bands at 51 k-points) on 4 vCPUs (AMD EPYC), summing to 57 s.", "HSE06 single point with band energies, 2 runs (3 atoms, bands at 4 k-points): 12 s (108 k-points) and 15 s (36 k-points, cell with vacuum) on 16 vCPUs (AMD EPYC).", "r²SCAN+rVV10+SOC single point with band energies (3 atoms, 36 k-points, bands at 12 k-points, cell with vacuum): 10 s on 4 vCPUs (AMD EPYC).", "r²SCAN+rVV10+SOC single point with band energies (3 atoms, 36 k-points, with a search for the band edges over many further k-points, cell with vacuum): 7 s on 16 vCPUs (AMD EPYC).", "Together these used 18 vCPU-minutes."]}}